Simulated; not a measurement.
{"formula": "Pd8CuGa2", "space_group": "Immm", "property": "plasma frequency and Fermi velocity", "method": {"name": "r²SCAN", "program": "The DFT code and BoltzTraP2 26.3.1", "known_error": "In our tests on 28 metals, its plasma frequencies missed the measured ones by 13% in the median and were mostly too high, most of all in the magnets Fe and FeSn, at 1.7 and 2.6 times the measured."}, "notes": ["BoltzTraP2 interpolated the bands from 4163 irreducible k-points. The sums over the Fermi surface are at 300 K, without spin–orbit coupling. The plasma frequency is Drude's, unscreened. All electrons are taken to have one mean free path λ, which isn't calculated. Correlations that make electrons heavier are left out."], "structure": {"cell": {"a": 4.053, "b": 6.939, "c": 11.562}, "sites": [["Pd", "4g", 0, 0.307, 0], ["Pd", "4i", 0, 0, 0.1439], ["Pd", "8l", 0, 0.2215, 0.3412], ["Cu", "2b", 0, 0.5, 0.5], ["Ga", "4j", 0.5, 0, 0.3052]], "relaxed_in": "r²SCAN", "starting_structure": "a calculated one from the Alexandria database"}, "values": {"plasma_frequency_eV": 4.12, "rms_fermi_velocity_1e5_m_per_s": 4.23, "resistivity_times_mean_free_path_1e-16_ohm_m2": 14.1, "lowest_plasma_frequency_eV": 4.11, "highest_plasma_frequency_eV": 4.12, "resistivity_times_mean_free_path_along_best_axis_1e-16_ohm_m2": 13.4, "resistivity_times_mean_free_path_along_worst_axis_1e-16_ohm_m2": 15.0}, "ground_state": {"method": "r²SCAN", "program": "dft", "energy_above_hull_meV_per_atom": 43, "magnetic_order": "none"}, "notes_on_the_results": {"notes": ["The plasma frequency is 4.12 eV along a, 4.11 along c and 4.11 along b, with a root mean square of 4.12. On their own k-mesh, these sums have 0.54 states per eV and atom at the Fermi level.", "The resistivity times λ is 13.4 × 10⁻¹⁶ Ω m² along c, 14.0 along a and 15.0 along b, with a harmonic mean of 14.1."]}, "run_times": {"this_property": ["r²SCAN single point with band energies, 14 runs (11 atoms, 300 k-points): from 12 s (bands at 93 k-points) to 72 s (bands at 832 k-points) on 16 vCPUs, summing to 7.7 min.", "BoltzTraP2, band interpolation and Boltzmann transport, 4 runs (11 atoms, 6 bands): from 6 s (93 irreducible k-points) to 12 s (1,513 irreducible k-points) on 4 vCPUs (AMD EPYC), summing to 30 s.", "BoltzTraP2, band interpolation and Boltzmann transport (11 atoms, 6 bands, 4,163 irreducible k-points): 65 s on 32 vCPUs (Intel Xeon).", "Together these used 2.7 vCPU-hours."]}}